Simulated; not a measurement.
{"material": "amorphous Y₀.₈La₀.₂O₁.₅ on 4H-SiC", "family": "amorphous insulators on GaN and silicon carbide", "design": {"channel": "4H-SiC", "host": "Y", "guest": "La", "share": 0.2, "nitrogen": 0}, "what": "one periodic stack of amorphous Y₀.₈La₀.₂O₁.₅ and 4H-SiC(0001), with two interfaces", "formula": "La7Y29C120H24O66Si120", "method": "Quenched from the melt with the learned potential PET-MAD, and partly relaxed in r²SCAN with the channel's inner planes held. The barriers use this stack's line-up, HSE06 edges for the channel, and dielectric-dependent PBE0 edges for the vibrating glass. The channel is two mirrored halves, whose backs are capped with hydrogen and face each other across a gap.", "check_against_measurements": {"summary": "Barriers for holes were compared with 18 photoemission values from three groups, mostly of simple oxides on GaN. A change of insulator within one group's values was 0.63 eV off, against 1.03 eV for predicting no change, but among the metal oxides alone it was hardly better than predicting no change. Barriers for electrons failed the same check (1.6 eV off, no better than no change), and oxynitrides, the interface's own dipole and the other properties are unchecked.", "properties": {"barrier for holes": {"bar": "missed, with an error in a change of 0.63 eV, where 0.5 was allowed and predicting no change gives 1.03", "least_change_taken_as_resolved": "0.65 eV"}}, "failed": {"barrier for electrons": "an error in a change of 1.63 eV, against a bar of 0.50 and 1.60 for predicting no change"}}, "known_limit": "Against 12 measured cases on GaN and SiC, ten of this method's conduction edges were within about 0.8 eV, as often high as low. MgO's was about 3 eV too low, and that of an oxide of Al and Ti 1.5 eV too high. So a change in the barrier for electrons between insulators was no better than predicting none.", "caveats": ["By our own rule, a cell is partly crystallised if its cations' strongest Bragg peak is over half a perfect crystal's. Glassy ones have 0.15 to 0.4 of it, and some lie between.", "The hybrid's gaps of these glasses can miss those of real films by about 2 eV either way. Silica's is 9.9 eV against a measured 8.9 (Afanas'ev and Stesmans, 2000), and MgO's barriers on GaN are 2.3 eV for holes and 0.1 for electrons, against a measured 1.2 and 2.8 (Supardan and colleagues, 2019)."], "caution": "Some of these results are doubtful; see the notes after them.", "quench_ps": 13.8, "partly_crystallised": false, "strongest_bragg_peak_of_the_cations": 0.407, "barriers_ev": {"electrons": 0.135, "holes": 2.147}, "r2scan_gap_at_one_k_point_ev": 1.244, "largest_force_left_ev_angstrom": 0.193, "structure_from_learned_potential": {"lattice_angstrom": [[9.228, 5.328, 0.0], [-9.228, 5.328, 0.0], [0.0, 0.0, 46.843]], "sites_fractional": [["Si", 0.0068, 0.5032, 0.5861], ["Si", 0.1674, 0.8347, 0.5866], ["Si", 0.0016, 0.0001, 0.5856], ["Si", 0.1706, 0.3362, 0.5856], ["Si", 0.3419, 0.6778, 0.584], ["Si", 0.3347, 0.1683, 0.5819], ["Si", 0.5022, 0.5055, 0.5852], ["Si", 0.6705, 0.8392, 0.5847], ["Si", 0.5003, 0.0064, 0.5849], ["Si", 0.6694, 0.3362, 0.5861], ["Si", 0.8369, 0.6701, 0.5877], ["Si", 0.835, 0.1684, 0.5855], ["C", 0.1701, 0.6704, 0.5716], ["C", 0.3324, 0.0009, 0.5711], ["C", 0.1672, 0.1691, 0.5715], ["C", 0.3352, 0.5037, 0.5716], ["C", 0.5061, 0.842, 0.5706], ["C", 0.5029, 0.3377, 0.5716], ["C", 0.6701, 0.6701, 0.5722], ["C", 0.8374, 0.0036, 0.5713], ["C", 0.6695, 0.1706, 0.5715], ["C", 0.8377, 0.5035, 0.5728], ["C", 0.0011, 0.8342, 0.572], ["C", 0.0033, 0.3348, 0.5721], ["Si", 0.1667, 0.6672, 0.5316], ["Si", 0.3328, 0.9997, 0.5311], ["Si", 0.1664, 0.1669, 0.5312], ["Si", 0.3333, 0.5005, 0.5315], ["Si", 0.5013, 0.835, 0.5311], ["Si", 0.5006, 0.334, 0.5312], ["Si", 0.6676, 0.6672, 0.5318], ["Si", 0.8338, 0.0005, 0.5314], ["Si", 0.6675, 0.1674, 0.5316], ["Si", 0.8343, 0.5009, 0.5322], ["Si", 0.9996, 0.8328, 0.5319], ["Si", 0.0005, 0.3336, 0.5317], ["C", 0.1667, 0.5, 0.518], ["C", 0.3333, 0.8333, 0.518], ["C", 0.1667, 1.0, 0.518], ["C", 0.3333, 0.3333, 0.518], ["C", 0.5, 0.6667, 0.518], ["C", 0.5, 0.1667, 0.518], ["C", 0.6667, 0.5, 0.518], ["C", 0.8333, 0.8333, 0.518], ["C", 0.6667, 1.0, 0.518], ["C", 0.8333, 0.3333, 0.518], ["C", 0.0, 0.6667, 0.518], ["C", 0.0, 0.1667, 0.518], ["Si", 0.1667, 0.5, 0.4775], ["Si", 0.3333, 0.8333, 0.4775], ["Si", 0.1667, 1.0, 0.4775], ["Si", 0.3333, 0.3333, 0.4775], ["Si", 0.5, 0.6667, 0.4775], ["Si", 0.5, 0.1667, 0.4775], ["Si", 0.6667, 0.5, 0.4775], ["Si", 0.8333, 0.8333, 0.4775], ["Si", 0.6667, 1.0, 0.4775], ["Si", 0.8333, 0.3333, 0.4775], ["Si", 0.0, 0.6667, 0.4775], ["Si", 0.0, 0.1667, 0.4775], ["C", 0.1667, 0.6667, 0.4641], ["C", 0.3333, 0.0, 0.4641], ["C", 0.1667, 0.1667, 0.4641], ["C", 0.3333, 0.5, 0.4641], ["C", 0.5, 0.8333, 0.4641], ["C", 0.5, 0.3333, 0.4641], ["C", 0.6667, 0.6667, 0.4641], ["C", 0.8333, 0.0, 0.4641], ["C", 0.6667, 0.1667, 0.4641], ["C", 0.8333, 0.5, 0.4641], ["C", 0.0, 0.8333, 0.4641], ["C", 0.0, 0.3333, 0.4641], ["Si", 0.1667, 0.6667, 0.4238], ["Si", 0.3333, 0.0, 0.4238], ["Si", 0.1667, 0.1667, 0.4238], ["Si", 0.3333, 0.5, 0.4238], ["Si", 0.5, 0.8333, 0.4238], ["Si", 0.5, 0.3333, 0.4238], ["Si", 0.6667, 0.6667, 0.4238], ["Si", 0.8333, 0.0, 0.4238], ["Si", 0.6667, 0.1667, 0.4238], ["Si", 0.8333, 0.5, 0.4238], ["Si", 0.0, 0.8333, 0.4238], ["Si", 0.0, 0.3333, 0.4238], ["C", 1.0, 0.5, 0.4104], ["C", 0.1667, 0.8333, 0.4104], ["C", 0.0, 0.0, 0.4104], ["C", 0.1667, 0.3333, 0.4104], ["C", 0.3333, 0.6667, 0.4104], ["C", 0.3333, 0.1667, 0.4104], ["C", 0.5, 0.5, 0.4104], ["C", 0.6667, 0.8333, 0.4104], ["C", 0.5, 1.0, 0.4104], ["C", 0.6667, 0.3333, 0.4104], ["C", 0.8333, 0.6667, 0.4104], ["C", 0.8333, 0.1667, 0.4104], ["Si", 1.0, 0.5, 0.37], ["Si", 0.1667, 0.8333, 0.37], ["Si", 0.0, 0.0, 0.37], ["Si", 0.1667, 0.3333, 0.37], ["Si", 0.3333, 0.6667, 0.37], ["Si", 0.3333, 0.1667, 0.37], ["Si", 0.5, 0.5, 0.37], ["Si", 0.6667, 0.8333, 0.37], ["Si", 0.5, 1.0, 0.37], ["Si", 0.6667, 0.3333, 0.37], ["Si", 0.8333, 0.6667, 0.37], ["Si", 0.8333, 0.1667, 0.37], ["C", 0.1667, 0.6667, 0.3566], ["C", 0.3333, 0.0, 0.3566], ["C", 0.1667, 0.1667, 0.3566], ["C", 0.3333, 0.5, 0.3566], ["C", 0.5, 0.8333, 0.3566], ["C", 0.5, 0.3333, 0.3566], ["C", 0.6667, 0.6667, 0.3566], ["C", 0.8333, 0.0, 0.3566], ["C", 0.6667, 0.1667, 0.3566], ["C", 0.8333, 0.5, 0.3566], ["C", 0.0, 0.8333, 0.3566], ["C", 0.0, 0.3333, 0.3566], ["H", 0.1667, 0.6667, 0.3337], ["H", 0.3333, 0.0, 0.3337], ["H", 0.1667, 0.1667, 0.3337], ["H", 0.3333, 0.5, 0.3337], ["H", 0.5, 0.8333, 0.3337], ["H", 0.5, 0.3333, 0.3337], ["H", 0.6667, 0.6667, 0.3337], ["H", 0.8333, 0.0, 0.3337], ["H", 0.6667, 0.1667, 0.3337], ["H", 0.8333, 0.5, 0.3337], ["H", 0.0, 0.8333, 0.3337], ["H", 0.0, 0.3333, 0.3337], ["Si", 0.0032, 0.5039, 0.9993], ["Si", 0.1653, 0.8377, 0.0001], ["Si", 0.9913, 0.9934, 0.0006], ["Si", 0.1578, 0.3271, 0.9985], ["Si", 0.3311, 0.6733, 0.9997], ["Si", 0.324, 0.1655, 0.9981], ["Si", 0.5015, 0.5023, 0.0], ["Si", 0.6648, 0.8309, 0.0008], ["Si", 0.4982, 0.0057, 0.9985], ["Si", 0.6741, 0.3371, 0.0004], ["Si", 0.8374, 0.6676, 0.9993], ["Si", 0.8277, 0.1627, 0.0009], ["C", 0.166, 0.6698, 0.0136], ["C", 0.3326, 0.0043, 0.0127], ["C", 0.1607, 0.1649, 0.0128], ["C", 0.3294, 0.4996, 0.0113], ["C", 0.4991, 0.8372, 0.0126], ["C", 0.4989, 0.3323, 0.0115], ["C", 0.6677, 0.6659, 0.0135], ["C", 0.8288, 0.9979, 0.0143], ["C", 0.6643, 0.1671, 0.0138], ["C", 0.837, 0.5025, 0.0135], ["C", 0.9986, 0.8329, 0.0142], ["C", 0.997, 0.3331, 0.0126], ["Si", 0.1664, 0.6671, 0.0537], ["Si", 0.3335, 0.0012, 0.0533], ["Si", 0.1659, 0.1664, 0.0534], ["Si", 0.3323, 0.4998, 0.053], ["Si", 0.4997, 0.8344, 0.0534], ["Si", 0.4997, 0.3327, 0.0531], ["Si", 0.6672, 0.6665, 0.0538], ["Si", 0.8325, 0.9995, 0.0542], ["Si", 0.6659, 0.1664, 0.0539], ["Si", 0.8343, 0.5006, 0.0537], ["Si", 0.9997, 0.833, 0.0539], ["Si", 0.9998, 0.3335, 0.0535], ["C", 0.1667, 0.5, 0.0671], ["C", 0.3333, 0.8333, 0.0671], ["C", 0.1667, 1.0, 0.0671], ["C", 0.3333, 0.3333, 0.0671], ["C", 0.5, 0.6667, 0.0671], ["C", 0.5, 0.1667, 0.0671], ["C", 0.6667, 0.5, 0.0671], ["C", 0.8333, 0.8333, 0.0671], ["C", 0.6667, 1.0, 0.0671], ["C", 0.8333, 0.3333, 0.0671], ["C", 0.0, 0.6667, 0.0671], ["C", 0.0, 0.1667, 0.0671], ["Si", 0.1667, 0.5, 0.1075], ["Si", 0.3333, 0.8333, 0.1075], ["Si", 0.1667, 1.0, 0.1075], ["Si", 0.3333, 0.3333, 0.1075], ["Si", 0.5, 0.6667, 0.1075], ["Si", 0.5, 0.1667, 0.1075], ["Si", 0.6667, 0.5, 0.1075], ["Si", 0.8333, 0.8333, 0.1075], ["Si", 0.6667, 1.0, 0.1075], ["Si", 0.8333, 0.3333, 0.1075], ["Si", 0.0, 0.6667, 0.1075], ["Si", 0.0, 0.1667, 0.1075], ["C", 0.1667, 0.6667, 0.121], ["C", 0.3333, 0.0, 0.121], ["C", 0.1667, 0.1667, 0.121], ["C", 0.3333, 0.5, 0.121], ["C", 0.5, 0.8333, 0.121], ["C", 0.5, 0.3333, 0.121], ["C", 0.6667, 0.6667, 0.121], ["C", 0.8333, 0.0, 0.121], ["C", 0.6667, 0.1667, 0.121], ["C", 0.8333, 0.5, 0.121], ["C", 0.0, 0.8333, 0.121], ["C", 0.0, 0.3333, 0.121], ["Si", 0.1667, 0.6667, 0.1613], ["Si", 0.3333, 0.0, 0.1613], ["Si", 0.1667, 0.1667, 0.1613], ["Si", 0.3333, 0.5, 0.1613], ["Si", 0.5, 0.8333, 0.1613], ["Si", 0.5, 0.3333, 0.1613], ["Si", 0.6667, 0.6667, 0.1613], ["Si", 0.8333, 0.0, 0.1613], ["Si", 0.6667, 0.1667, 0.1613], ["Si", 0.8333, 0.5, 0.1613], ["Si", 0.0, 0.8333, 0.1613], ["Si", 0.0, 0.3333, 0.1613], ["C", 1.0, 0.5, 0.1746], ["C", 0.1667, 0.8333, 0.1746], ["C", 0.0, 0.0, 0.1746], ["C", 0.1667, 0.3333, 0.1746], ["C", 0.3333, 0.6667, 0.1746], ["C", 0.3333, 0.1667, 0.1746], ["C", 0.5, 0.5, 0.1746], ["C", 0.6667, 0.8333, 0.1746], ["C", 0.5, 1.0, 0.1746], ["C", 0.6667, 0.3333, 0.1746], ["C", 0.8333, 0.6667, 0.1746], ["C", 0.8333, 0.1667, 0.1746], ["Si", 1.0, 0.5, 0.215], ["Si", 0.1667, 0.8333, 0.215], ["Si", 0.0, 0.0, 0.215], ["Si", 0.1667, 0.3333, 0.215], ["Si", 0.3333, 0.6667, 0.215], ["Si", 0.3333, 0.1667, 0.215], ["Si", 0.5, 0.5, 0.215], ["Si", 0.6667, 0.8333, 0.215], ["Si", 0.5, 1.0, 0.215], ["Si", 0.6667, 0.3333, 0.215], ["Si", 0.8333, 0.6667, 0.215], ["Si", 0.8333, 0.1667, 0.215], ["C", 0.1667, 0.6667, 0.2285], ["C", 0.3333, 0.0, 0.2285], ["C", 0.1667, 0.1667, 0.2285], ["C", 0.3333, 0.5, 0.2285], ["C", 0.5, 0.8333, 0.2285], ["C", 0.5, 0.3333, 0.2285], ["C", 0.6667, 0.6667, 0.2285], ["C", 0.8333, 0.0, 0.2285], ["C", 0.6667, 0.1667, 0.2285], ["C", 0.8333, 0.5, 0.2285], ["C", 0.0, 0.8333, 0.2285], ["C", 0.0, 0.3333, 0.2285], ["H", 0.1667, 0.6667, 0.2513], ["H", 0.3333, 0.0, 0.2513], ["H", 0.1667, 0.1667, 0.2513], ["H", 0.3333, 0.5, 0.2513], ["H", 0.5, 0.8333, 0.2513], ["H", 0.5, 0.3333, 0.2513], ["H", 0.6667, 0.6667, 0.2513], ["H", 0.8333, 0.0, 0.2513], ["H", 0.6667, 0.1667, 0.2513], ["H", 0.8333, 0.5, 0.2513], ["H", 0.0, 0.8333, 0.2513], ["H", 0.0, 0.3333, 0.2513], ["Y", 0.5635, 0.1788, 0.7001], ["O", 0.0002, 0.4311, 0.7364], ["O", 0.624, 0.7907, 0.9078], ["Y", 0.704, 0.4187, 0.8825], ["Y", 0.2304, 0.5386, 0.6461], ["Y", 0.0435, 0.866, 0.6541], ["Y", 0.4025, 0.6594, 0.8009], ["O", 0.1658, 0.8367, 0.6207], ["O", 0.8705, 0.0194, 0.8432], ["O", 0.3414, 0.4509, 0.6762], ["O", 0.8179, 0.6414, 0.8615], ["O", 0.5632, 0.7173, 0.8344], ["O", 0.9353, 0.5197, 0.9031], ["O", 0.5045, 0.0213, 0.963], ["O", 0.7761, 0.2007, 0.7734], ["O", 0.8822, 0.1331, 0.9131], ["Y", 0.8403, 0.1654, 0.7283], ["La", 0.1318, 0.7056, 0.93], ["O", 0.0148, 0.5092, 0.964], ["O", 0.3251, 0.6811, 0.9644], ["O", 0.5653, 0.4388, 0.914], ["Y", 0.6549, 0.9754, 0.9375], ["O", 0.8437, 0.6654, 0.9646], ["Y", 0.6676, 0.5858, 0.8221], ["O", 0.1451, 0.0595, 0.7684], ["La", 0.7369, 0.0845, 0.8702], ["Y", 0.3741, 0.3, 0.6454], ["O", 0.7587, 0.1812, 0.6793], ["Y", 0.6336, 0.9962, 0.6462], ["O", 0.6644, 0.3382, 0.6202], ["Y", 0.5077, 0.0318, 0.7709], ["O", 0.3024, 0.6824, 0.7254], ["O", 0.6613, 0.2135, 0.9102], ["O", 0.8985, 0.6545, 0.6816], ["Y", 0.3479, 0.911, 0.8369], ["O", 0.5881, 0.3701, 0.8423], ["Y", 0.0953, 0.6763, 0.7136], ["O", 0.957, 0.6889, 0.7492], ["O", 0.4012, 0.1805, 0.7275], ["Y", 0.5399, 0.8039, 0.7225], ["O", 0.5413, 0.2523, 0.7819], ["O", 0.8506, 0.7964, 0.8036], ["La", 0.7796, 0.9633, 0.7952], ["O", 0.8303, 0.3243, 0.8548], ["Y", 0.8665, 0.7979, 0.7174], ["Y", 0.0673, 0.8434, 0.7867], ["La", 0.6508, 0.6858, 0.6559], ["O", 0.0214, 0.4992, 0.6207], ["O", 0.1117, 0.8879, 0.7046], ["Y", 0.0608, 0.098, 0.9316], ["O", 0.0085, 0.0042, 0.62], ["O", 0.3088, 0.1681, 0.9627], ["O", 0.6961, 0.3781, 0.7227], ["O", 0.5465, 0.8323, 0.7734], ["Y", 0.5104, 0.2355, 0.9397], ["O", 0.3194, 0.3707, 0.7392], ["O", 0.6616, 0.821, 0.9657], ["O", 0.4688, 0.9183, 0.8764], ["O", 0.8324, 0.1612, 0.6202], ["Y", 0.1798, 0.1074, 0.718], ["O", 0.8639, 0.5135, 0.8062], ["Y", 0.6924, 0.2787, 0.8165], ["O", 0.8693, 0.9046, 0.674], ["Y", 0.3532, 0.271, 0.7768], ["Y", 0.6879, 0.6595, 0.9363], ["O", 0.4916, 0.0154, 0.619], ["O", 0.1662, 0.8441, 0.9658], ["Y", 0.837, 0.445, 0.7594], ["La", 0.0112, 0.5736, 0.8485], ["O", 0.0553, 0.9478, 0.9007], ["O", 0.6348, 0.6605, 0.7117], ["O", 0.0886, 0.5229, 0.6799], ["La", 0.8367, 0.4452, 0.6563], ["Y", 0.873, 0.33, 0.9345], ["O", 0.4976, 0.505, 0.6199], ["O", 0.043, 0.209, 0.7068], ["O", 0.2969, 0.8831, 0.7902], ["O", 0.4511, 0.4888, 0.7957], ["O", 0.264, 0.5824, 0.9055], ["Y", 0.952, 0.8792, 0.8598], ["O", 0.8164, 0.1523, 0.9662], ["O", 0.8137, 0.9523, 0.7397], ["O", 0.8393, 0.6755, 0.6226], ["Y", 0.4458, 0.7091, 0.8757], ["O", 0.1797, 0.3339, 0.621], ["O", 0.1116, 0.8415, 0.8369], ["Y", 0.1936, 0.445, 0.7154], ["O", 0.6748, 0.8485, 0.6194], ["O", 0.5523, 0.3496, 0.6732], ["La", 0.989, 0.1491, 0.6572], ["O", 0.5442, 0.8156, 0.6752], ["O", 0.1468, 0.3176, 0.9623], ["Y", 0.3207, 0.5078, 0.9428], ["O", 0.5859, 0.028, 0.7274], ["O", 0.2717, 0.6749, 0.8382], ["O", 0.6956, 0.3416, 0.9653], ["O", 0.5789, 0.0403, 0.8199], ["O", 0.506, 0.5116, 0.9646], ["Y", 0.5157, 0.43, 0.7138], ["O", 0.1947, 0.1179, 0.6675], ["O", 0.3618, 0.6973, 0.6179], ["O", 0.9702, 0.9765, 0.9665]]}, "structure_after_r2scan": {"lattice_angstrom": [[9.228, 5.328, 0.0], [-9.228, 5.328, 0.0], [0.0, 0.0, 46.843]], "sites_fractional": [["Si", 0.0092, 0.5022, 0.586], ["Si", 0.1663, 0.8322, 0.5856], ["Si", 0.999, 0.9962, 0.5857], ["Si", 0.1685, 0.3339, 0.5856], ["Si", 0.3393, 0.6767, 0.5846], ["Si", 0.3325, 0.1652, 0.576], ["Si", 0.4985, 0.5044, 0.5861], ["Si", 0.6693, 0.8394, 0.5851], ["Si", 0.4998, 0.0056, 0.5849], ["Si", 0.6661, 0.3333, 0.5862], ["Si", 0.8364, 0.6685, 0.5876], ["Si", 0.8351, 0.1679, 0.586], ["C", 0.1697, 0.6694, 0.5713], ["C", 0.3321, 0.999, 0.5705], ["C", 0.1653, 0.1662, 0.5716], ["C", 0.3334, 0.5026, 0.5721], ["C", 0.5044, 0.8406, 0.571], ["C", 0.4999, 0.3362, 0.572], ["C", 0.6679, 0.6683, 0.5731], ["C", 0.8366, 0.0027, 0.5717], ["C", 0.6688, 0.1698, 0.5719], ["C", 0.8363, 0.5009, 0.5736], ["C", 1.0, 0.8324, 0.5719], ["C", 0.0023, 0.3328, 0.5721], ["Si", 0.1665, 0.6667, 0.5315], ["Si", 0.3328, 0.9986, 0.5301], ["Si", 0.1653, 0.1663, 0.5304], ["Si", 0.333, 0.5009, 0.5317], ["Si", 0.5013, 0.8349, 0.5313], ["Si", 0.5006, 0.3344, 0.5305], ["Si", 0.667, 0.6673, 0.5322], ["Si", 0.8335, 0.0, 0.5316], ["Si", 0.668, 0.1673, 0.5317], ["Si", 0.8346, 0.5003, 0.5325], ["Si", 0.9989, 0.832, 0.5318], ["Si", 0.0004, 0.3335, 0.5318], ["C", 0.1667, 0.5, 0.518], ["C", 0.3333, 0.8333, 0.518], ["C", 0.1667, 1.0, 0.518], ["C", 0.3333, 0.3333, 0.518], ["C", 0.5, 0.6667, 0.518], ["C", 0.5, 0.1667, 0.518], ["C", 0.6667, 0.5, 0.518], ["C", 0.8333, 0.8333, 0.518], ["C", 0.6667, 1.0, 0.518], ["C", 0.8333, 0.3333, 0.518], ["C", 0.0, 0.6667, 0.518], ["C", 0.0, 0.1667, 0.518], ["Si", 0.1667, 0.5, 0.4775], ["Si", 0.3333, 0.8333, 0.4775], ["Si", 0.1667, 1.0, 0.4775], ["Si", 0.3333, 0.3333, 0.4775], ["Si", 0.5, 0.6667, 0.4775], ["Si", 0.5, 0.1667, 0.4775], ["Si", 0.6667, 0.5, 0.4775], ["Si", 0.8333, 0.8333, 0.4775], ["Si", 0.6667, 1.0, 0.4775], ["Si", 0.8333, 0.3333, 0.4775], ["Si", 0.0, 0.6667, 0.4775], ["Si", 0.0, 0.1667, 0.4775], ["C", 0.1667, 0.6667, 0.4641], ["C", 0.3333, 0.0, 0.4641], ["C", 0.1667, 0.1667, 0.4641], ["C", 0.3333, 0.5, 0.4641], ["C", 0.5, 0.8333, 0.4641], ["C", 0.5, 0.3333, 0.4641], ["C", 0.6667, 0.6667, 0.4641], ["C", 0.8333, 0.0, 0.4641], ["C", 0.6667, 0.1667, 0.4641], ["C", 0.8333, 0.5, 0.4641], ["C", 0.0, 0.8333, 0.4641], ["C", 0.0, 0.3333, 0.4641], ["Si", 0.1667, 0.6667, 0.4238], ["Si", 0.3333, 0.0, 0.4238], ["Si", 0.1667, 0.1667, 0.4238], ["Si", 0.3333, 0.5, 0.4238], ["Si", 0.5, 0.8333, 0.4238], ["Si", 0.5, 0.3333, 0.4238], ["Si", 0.6667, 0.6667, 0.4238], ["Si", 0.8333, 0.0, 0.4238], ["Si", 0.6667, 0.1667, 0.4238], ["Si", 0.8333, 0.5, 0.4238], ["Si", 0.0, 0.8333, 0.4238], ["Si", 0.0, 0.3333, 0.4238], ["C", 1.0, 0.5, 0.4104], ["C", 0.1667, 0.8333, 0.4104], ["C", 0.0, 0.0, 0.4104], ["C", 0.1667, 0.3333, 0.4104], ["C", 0.3333, 0.6667, 0.4104], ["C", 0.3333, 0.1667, 0.4104], ["C", 0.5, 0.5, 0.4104], ["C", 0.6667, 0.8333, 0.4104], ["C", 0.5, 1.0, 0.4104], ["C", 0.6667, 0.3333, 0.4104], ["C", 0.8333, 0.6667, 0.4104], ["C", 0.8333, 0.1667, 0.4104], ["Si", 1.0, 0.5, 0.37], ["Si", 0.1667, 0.8333, 0.37], ["Si", 0.0, 0.0, 0.37], ["Si", 0.1667, 0.3333, 0.37], ["Si", 0.3333, 0.6667, 0.37], ["Si", 0.3333, 0.1667, 0.37], ["Si", 0.5, 0.5, 0.37], ["Si", 0.6667, 0.8333, 0.37], ["Si", 0.5, 1.0, 0.37], ["Si", 0.6667, 0.3333, 0.37], ["Si", 0.8333, 0.6667, 0.37], ["Si", 0.8333, 0.1667, 0.37], ["C", 0.1667, 0.6667, 0.3566], ["C", 0.3333, 0.0, 0.3566], ["C", 0.1667, 0.1667, 0.3566], ["C", 0.3333, 0.5, 0.3566], ["C", 0.5, 0.8333, 0.3566], ["C", 0.5, 0.3333, 0.3566], ["C", 0.6667, 0.6667, 0.3566], ["C", 0.8333, 0.0, 0.3566], ["C", 0.6667, 0.1667, 0.3566], ["C", 0.8333, 0.5, 0.3566], ["C", 0.0, 0.8333, 0.3566], ["C", 0.0, 0.3333, 0.3566], ["H", 0.1667, 0.6667, 0.3337], ["H", 0.3333, 0.0, 0.3337], ["H", 0.1667, 0.1667, 0.3337], ["H", 0.3333, 0.5, 0.3337], ["H", 0.5, 0.8333, 0.3337], ["H", 0.5, 0.3333, 0.3337], ["H", 0.6667, 0.6667, 0.3337], ["H", 0.8333, 0.0, 0.3337], ["H", 0.6667, 0.1667, 0.3337], ["H", 0.8333, 0.5, 0.3337], ["H", 0.0, 0.8333, 0.3337], ["H", 0.0, 0.3333, 0.3337], ["Si", 0.0027, 0.501, 1.0], ["Si", 0.1675, 0.836, 0.0007], ["Si", 0.9922, 0.9919, 0.0009], ["Si", 0.1548, 0.3229, 0.9994], ["Si", 0.3333, 0.6747, 0.9993], ["Si", 0.3276, 0.1647, 0.9983], ["Si", 0.4973, 0.4972, 0.9997], ["Si", 0.6632, 0.8281, 0.0002], ["Si", 0.4977, 0.0036, 0.9994], ["Si", 0.674, 0.3351, 0.0013], ["Si", 0.8366, 0.6657, 0.9999], ["Si", 0.823, 0.1549, 0.0005], ["C", 0.1668, 0.6679, 0.0137], ["C", 0.3328, 0.0028, 0.0133], ["C", 0.1623, 0.1627, 0.0129], ["C", 0.3276, 0.4978, 0.0112], ["C", 0.5001, 0.8363, 0.013], ["C", 0.4991, 0.3311, 0.012], ["C", 0.6654, 0.6626, 0.0129], ["C", 0.8283, 0.9938, 0.0143], ["C", 0.6639, 0.1647, 0.0143], ["C", 0.8372, 0.5019, 0.014], ["C", 0.9989, 0.8309, 0.0142], ["C", 0.9931, 0.3278, 0.0127], ["Si", 0.1667, 0.6669, 0.0537], ["Si", 0.3336, 0.001, 0.0535], ["Si", 0.166, 0.1658, 0.0535], ["Si", 0.3317, 0.4995, 0.0529], ["Si", 0.5, 0.8344, 0.0535], ["Si", 0.4996, 0.3325, 0.0532], ["Si", 0.6668, 0.6659, 0.0535], ["Si", 0.8321, 0.9988, 0.054], ["Si", 0.6659, 0.1659, 0.054], ["Si", 0.8345, 0.5008, 0.0539], ["Si", 0.9996, 0.8325, 0.0539], ["Si", 0.9985, 0.3321, 0.0534], ["C", 0.1667, 0.5, 0.0671], ["C", 0.3333, 0.8333, 0.0671], ["C", 0.1667, 1.0, 0.0671], ["C", 0.3333, 0.3333, 0.0671], ["C", 0.5, 0.6667, 0.0671], ["C", 0.5, 0.1667, 0.0671], ["C", 0.6667, 0.5, 0.0671], ["C", 0.8333, 0.8333, 0.0671], ["C", 0.6667, 1.0, 0.0671], ["C", 0.8333, 0.3333, 0.0671], ["C", 0.0, 0.6667, 0.0671], ["C", 0.0, 0.1667, 0.0671], ["Si", 0.1667, 0.5, 0.1075], ["Si", 0.3333, 0.8333, 0.1075], ["Si", 0.1667, 1.0, 0.1075], ["Si", 0.3333, 0.3333, 0.1075], ["Si", 0.5, 0.6667, 0.1075], ["Si", 0.5, 0.1667, 0.1075], ["Si", 0.6667, 0.5, 0.1075], ["Si", 0.8333, 0.8333, 0.1075], ["Si", 0.6667, 1.0, 0.1075], ["Si", 0.8333, 0.3333, 0.1075], ["Si", 0.0, 0.6667, 0.1075], ["Si", 0.0, 0.1667, 0.1075], ["C", 0.1667, 0.6667, 0.121], ["C", 0.3333, 0.0, 0.121], ["C", 0.1667, 0.1667, 0.121], ["C", 0.3333, 0.5, 0.121], ["C", 0.5, 0.8333, 0.121], ["C", 0.5, 0.3333, 0.121], ["C", 0.6667, 0.6667, 0.121], ["C", 0.8333, 0.0, 0.121], ["C", 0.6667, 0.1667, 0.121], ["C", 0.8333, 0.5, 0.121], ["C", 0.0, 0.8333, 0.121], ["C", 0.0, 0.3333, 0.121], ["Si", 0.1667, 0.6667, 0.1613], ["Si", 0.3333, 0.0, 0.1613], ["Si", 0.1667, 0.1667, 0.1613], ["Si", 0.3333, 0.5, 0.1613], ["Si", 0.5, 0.8333, 0.1613], ["Si", 0.5, 0.3333, 0.1613], ["Si", 0.6667, 0.6667, 0.1613], ["Si", 0.8333, 0.0, 0.1613], ["Si", 0.6667, 0.1667, 0.1613], ["Si", 0.8333, 0.5, 0.1613], ["Si", 0.0, 0.8333, 0.1613], ["Si", 0.0, 0.3333, 0.1613], ["C", 1.0, 0.5, 0.1746], ["C", 0.1667, 0.8333, 0.1746], ["C", 0.0, 0.0, 0.1746], ["C", 0.1667, 0.3333, 0.1746], ["C", 0.3333, 0.6667, 0.1746], ["C", 0.3333, 0.1667, 0.1746], ["C", 0.5, 0.5, 0.1746], ["C", 0.6667, 0.8333, 0.1746], ["C", 0.5, 1.0, 0.1746], ["C", 0.6667, 0.3333, 0.1746], ["C", 0.8333, 0.6667, 0.1746], ["C", 0.8333, 0.1667, 0.1746], ["Si", 1.0, 0.5, 0.215], ["Si", 0.1667, 0.8333, 0.215], ["Si", 0.0, 0.0, 0.215], ["Si", 0.1667, 0.3333, 0.215], ["Si", 0.3333, 0.6667, 0.215], ["Si", 0.3333, 0.1667, 0.215], ["Si", 0.5, 0.5, 0.215], ["Si", 0.6667, 0.8333, 0.215], ["Si", 0.5, 1.0, 0.215], ["Si", 0.6667, 0.3333, 0.215], ["Si", 0.8333, 0.6667, 0.215], ["Si", 0.8333, 0.1667, 0.215], ["C", 0.1667, 0.6667, 0.2285], ["C", 0.3333, 0.0, 0.2285], ["C", 0.1667, 0.1667, 0.2285], ["C", 0.3333, 0.5, 0.2285], ["C", 0.5, 0.8333, 0.2285], ["C", 0.5, 0.3333, 0.2285], ["C", 0.6667, 0.6667, 0.2285], ["C", 0.8333, 0.0, 0.2285], ["C", 0.6667, 0.1667, 0.2285], ["C", 0.8333, 0.5, 0.2285], ["C", 0.0, 0.8333, 0.2285], ["C", 0.0, 0.3333, 0.2285], ["H", 0.1667, 0.6667, 0.2513], ["H", 0.3333, 0.0, 0.2513], ["H", 0.1667, 0.1667, 0.2513], ["H", 0.3333, 0.5, 0.2513], ["H", 0.5, 0.8333, 0.2513], ["H", 0.5, 0.3333, 0.2513], ["H", 0.6667, 0.6667, 0.2513], ["H", 0.8333, 0.0, 0.2513], ["H", 0.6667, 0.1667, 0.2513], ["H", 0.8333, 0.5, 0.2513], ["H", 0.0, 0.8333, 0.2513], ["H", 0.0, 0.3333, 0.2513], ["Y", 0.6359, 0.2175, 0.7113], ["O", 0.989, 0.3746, 0.7377], ["O", 0.6948, 0.8094, 0.906], ["Y", 0.7475, 0.3883, 0.8837], ["Y", 0.2569, 0.523, 0.6462], ["Y", 0.0547, 0.8604, 0.653], ["Y", 0.4588, 0.6122, 0.8008], ["O", 0.1739, 0.8391, 0.6196], ["O", 0.9234, 0.9953, 0.8461], ["O", 0.3698, 0.4391, 0.6777], ["O", 0.8613, 0.6104, 0.8642], ["O", 0.6331, 0.6965, 0.8319], ["O", 0.9836, 0.4929, 0.9035], ["O", 0.5018, 0.0198, 0.964], ["O", 0.828, 0.1343, 0.7815], ["O", 0.9683, 0.1659, 0.9125], ["Y", 0.8802, 0.1209, 0.737], ["La", 0.0449, 0.7061, 0.9327], ["O", 0.0165, 0.5052, 0.9649], ["O", 0.3402, 0.6917, 0.9643], ["O", 0.624, 0.4351, 0.9143], ["Y", 0.6244, 0.9544, 0.9365], ["O", 0.8448, 0.6642, 0.9645], ["Y", 0.735, 0.5531, 0.823], ["O", 0.2111, 0.0616, 0.7667], ["La", 0.8035, 0.0634, 0.8757], ["Y", 0.4195, 0.2882, 0.6462], ["O", 0.7637, 0.1861, 0.6776], ["Y", 0.6292, 0.0016, 0.6467], ["O", 0.6438, 0.3322, 0.6205], ["Y", 0.5581, 0.9953, 0.7771], ["O", 0.3059, 0.6644, 0.7252], ["O", 0.6925, 0.1886, 0.9138], ["O", 0.9229, 0.6378, 0.6801], ["Y", 0.3986, 0.8854, 0.8424], ["O", 0.6407, 0.3336, 0.8425], ["Y", 0.1131, 0.6635, 0.7083], ["O", 0.0066, 0.681, 0.7486], ["O", 0.4316, 0.1922, 0.7257], ["Y", 0.5368, 0.7874, 0.7204], ["O", 0.6253, 0.2332, 0.7767], ["O", 0.9336, 0.7838, 0.8101], ["La", 0.8175, 0.9191, 0.8009], ["O", 0.8827, 0.2982, 0.8568], ["Y", 0.8797, 0.763, 0.7171], ["Y", 0.1243, 0.8479, 0.7829], ["La", 0.6645, 0.694, 0.6548], ["O", 0.0321, 0.4995, 0.6204], ["O", 0.1325, 0.8741, 0.7023], ["Y", 0.1011, 0.0915, 0.9341], ["O", 0.0074, 0.9982, 0.6202], ["O", 0.3222, 0.1709, 0.9625], ["O", 0.7203, 0.4378, 0.7296], ["O", 0.5732, 0.7927, 0.773], ["Y", 0.5305, 0.2306, 0.9398], ["O", 0.3527, 0.3879, 0.7438], ["O", 0.6533, 0.8127, 0.9651], ["O", 0.5175, 0.8952, 0.8825], ["O", 0.833, 0.1651, 0.6211], ["Y", 0.2018, 0.0886, 0.7164], ["O", 0.9084, 0.4862, 0.8079], ["Y", 0.7567, 0.2477, 0.8178], ["O", 0.8848, 0.8955, 0.6761], ["Y", 0.427, 0.256, 0.7717], ["Y", 0.6748, 0.6439, 0.9366], ["O", 0.4878, 0.0198, 0.6189], ["O", 0.174, 0.8468, 0.9663], ["Y", 0.8709, 0.4508, 0.7614], ["La", 0.0715, 0.5473, 0.8534], ["O", 0.063, 0.9102, 0.9058], ["O", 0.649, 0.6689, 0.7094], ["O", 0.1049, 0.4886, 0.6798], ["La", 0.8453, 0.4254, 0.6533], ["Y", 0.9131, 0.3098, 0.9369], ["O", 0.4893, 0.4965, 0.6212], ["O", 0.0681, 0.19, 0.7078], ["O", 0.3424, 0.8995, 0.7959], ["O", 0.5341, 0.462, 0.7954], ["O", 0.3678, 0.5374, 0.9022], ["Y", 0.9952, 0.8453, 0.8611], ["O", 0.8008, 0.1276, 0.9659], ["O", 0.8988, 0.9299, 0.7471], ["O", 0.8409, 0.6745, 0.6227], ["Y", 0.5167, 0.6931, 0.8741], ["O", 0.1763, 0.3223, 0.6209], ["O", 0.1692, 0.8003, 0.8519], ["Y", 0.1999, 0.423, 0.7177], ["O", 0.6743, 0.8535, 0.6199], ["O", 0.5847, 0.3375, 0.6767], ["La", 0.0026, 0.1445, 0.6572], ["O", 0.5433, 0.8134, 0.6746], ["O", 0.1348, 0.3059, 0.9636], ["Y", 0.3059, 0.5033, 0.9443], ["O", 0.6348, 0.023, 0.7311], ["O", 0.3416, 0.6541, 0.8379], ["O", 0.6992, 0.3413, 0.967], ["O", 0.6254, 0.0088, 0.8242], ["O", 0.4916, 0.4978, 0.9641], ["Y", 0.523, 0.4369, 0.7119], ["O", 0.2178, 0.1126, 0.6653], ["O", 0.3577, 0.6945, 0.6186], ["O", 0.9746, 0.9752, 0.9667]]}, "definitions": "The barrier for holes is the channel's valence edge less the insulator's, and that for electrons is the insulator's conduction edge less the channel's. By our own rule, the glass's valence edge passes over one filled level for every 20 anions, which in oxides usually puts it 0.2 to 0.7 eV under the highest, and with nitrogen can put it further. Its conduction edge passes over up to as many empty levels that are spread over fewer than ten atoms.", "notes_on_the_results": {"caveats": ["Half or more of this design's stacks partly crystallised, so its mean barriers aren't those of a wholly amorphous insulator."]}, "run_times": ["r²SCAN and HSE06 on the channel's crystal (8 atoms): 8 s on 16 vCPUs (Intel Xeon).", "melt, quench and vibrations of the glass with PET-MAD, 6 runs (100 atoms): 1,432 to 2,539 s each on 4 vCPUs (AMD EPYC).", "r²SCAN relaxation of the glass in the DFT code, 6 runs (100 atoms): 116 to 353 s each on 16 vCPUs (AMD EPYC, Intel Xeon).", "levels of the glass in the DFT code, once with HSE06 and twice with dielectric-dependent PBE0, 6 runs (100 atoms): 245 to 661 s each on 16 vCPUs (AMD EPYC, Intel Xeon).", "melt and quench of the insulator on the channel with PET-MAD, 10 runs (270 atoms): 729 to 1,856 s each on 16 vCPUs (AMD EPYC, Intel Xeon).", "r²SCAN relaxation of the stack in the DFT code, 10 runs (366 atoms): 270 to 1,092 s each on 16 vCPUs (Intel Xeon)."]}